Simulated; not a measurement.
{"formula": "K2Nb3Br9", "space_group": "C2/m", "property": "spin–orbit splittings at the band edges", "method": {"name": "r²SCAN with spin–orbit coupling", "program": "dft", "known_error": "In our tests on 11 semiconductors with no atom heavier than tellurium, r²SCAN's split-off energies were typically 5% under the measured ones (in Carrier and Wei, arXiv:cond-mat/0403409), while its gaps are usually too narrow, and its spin splittings have had only one test against measurement (Sakano et al., arXiv:1205.3005)."}, "notes": ["The bands, and so the gap, were made self-consistent with spin–orbit coupling, with no atom moved.", "The crystal has an inversion, which with time reversal keeps every level twofold, so no band's spins are split.", "Coordinates of k are in the reciprocal axes of the conventional cell.", "The remaining notes are on the crystal's structure and ground state.", "The gap of a halide in r²SCAN+rVV10 is typically 25 to 35% too narrow, by our tests."], "values": {"r²SCAN_gap_without_the_coupling_eV": 1.1, "r²SCAN_gap_with_the_coupling_eV": 1.1, "valence_top_at": "near k = (0.14, 0, 0.28)", "conduction_bottom_at": "Γ", "valence_spin_splitting_meV": 0, "valence_spin_splitting_coefficient_α_eV_Å": 0, "conduction_spin_splitting_meV": 0, "conduction_spin_splitting_coefficient_α_eV_Å": 0}, "structure": {"cell": {"a": 10.694, "b": 16.894, "c": 9.937, "beta": 115.86}, "sites": [["K", "8j", 0.0989, 0.1598, 0.3252], ["Nb", "4i", 0.3886, 0, 0.1297], ["Nb", "8j", 0.1319, 0.4127, 0.1381], ["Br", "4g", 0, 0.2852, 0], ["Br", "4i", 0.173, 0, 0.662], ["Br", "4i", 0.2381, 0, 0.2995], ["Br", "8j", 0.0265, 0.3929, 0.3266], ["Br", "8j", 0.1901, 0.2065, 0.6742], ["Br", "8j", 0.2028, 0.1083, 0.99]], "relaxed_in": "r²SCAN+rVV10", "starting_structure": "a calculated one from the Materials Project"}, "ground_state": {"method": "r²SCAN+rVV10", "program": "dft", "energy_above_hull_meV_per_atom": 0, "magnetic_order": "none"}, "notes_on_the_results": {"notes": ["Without the coupling, neither edge is a threefold level that lies clear of the other bands, so no split-off energy is given."]}, "run_times": {"this_property": ["r²SCAN single point (28 atoms, 20 k-points): 30 s on 4 vCPUs (AMD EPYC).", "r²SCAN single point (28 atoms, 60 k-points): 17 s on 16 vCPUs (AMD EPYC).", "r²SCAN single point with band energies, 3 runs (28 atoms, 20 k-points): from 15 s (bands at 20 k-points) to 28 s (bands at 33 k-points) on 16 vCPUs (AMD EPYC), summing to 63 s.", "r²SCAN+SOC single point with band energies (28 atoms, 20 k-points, with a search for the band edges over many further k-points): 53 s on 16 vCPUs (AMD EPYC).", "Together these used 37 vCPU-minutes."]}}